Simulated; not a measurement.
{"formula": "Zr5CdPb3", "space_group": "P6_3/mcm", "property": "optical response and colour of a metal", "method": {"name": "r²SCAN", "program": "dft", "known_error": "In our tests on 21 metals, its reflectance near 633 nm missed the measured one by 4 percentage points in the median, but by 19 to 28 in copper, TiN and AuAl₂, and in an earlier test by 38 in VN."}, "notes": ["The spectrum is that of independent particles, without local fields or spin–orbit coupling. The free electrons' damping isn't calculated, but taken as 0.1 eV. The transitions between bands are smeared by 0.1 eV, and their lifetimes, which would smooth peaks and dips, are left out.", "A reflectance is a flat surface's at normal incidence, and the colour is that of its mirror reflection in daylight. They and ε are means over polarisations. The film is free-standing and has that mean ε, and the sunlight is AM1.5G. The sphere is far smaller than the wavelength, and a value for a range is a mean over photon energy.", "The lowest plasmon is taken as the first energy at which ε₁ rises through zero with an ε₂ under 2, or under 5 if that zero is sharp. The strongest peak of energy loss can lie far higher. Over 8 eV ε₁ often grazes zero, so the plasmon can be many eV wide, and another zero could have counted. Its energy hasn't been tested against measurement."], "values": {"unscreened_plasma_energy_of_free_electrons_eV": 2.66, "least_unscreened_plasma_energy_over_polarisations_eV": 1.74, "polarisation_of_plasmon_and_onset": "along c", "lowest_plasmon_eV": 15.35, "interband_onset_eV": null, "reflectance_percent": {"450 nm": 44, "550 nm": 47, "633 nm": 51, "650 nm": 51}, "permittivity_at_633_nm": {"ε1": 3.7, "ε2": 19}, "interband_ε2": {"0.5 eV": 51, "0.75 eV": 25, "1 eV": 24, "1.25 eV": 24, "1.5 eV": 19, "2 eV": 18, "3 eV": 14, "5 eV": 12}, "colour_CIELAB": {"L*": 74, "a*": 1, "b*": 3, "C*": 4}, "sunlight_absorbed_by_an_opaque_piece_percent": 48, "daylight_through_a_10_nm_film_percent": 26, "width_of_hyperbolic_range_eV": 0.0, "absorption_of_a_small_sphere_in_water_um2_per_um3": {"400 to 700 nm": 14, "700 to 1350 nm": 5.2}, "mean_interband_ε2_from_800_to_2500_nm": 26}, "structure": {"cell": {"a": 8.876, "c": 5.995}, "sites": [["Zr", "4d", "1/3", "2/3", 0], ["Zr", "6g", 0.2808, 0, 0.25], ["Cd", "2b", 0, 0, 0], ["Pb", "6g", 0.6208, 0, 0.25]], "relaxed_in": "r²SCAN", "starting_structure": "a calculated one from the Materials Project"}, "ground_state": {"method": "r²SCAN", "program": "dft", "energy_above_hull_meV_per_atom": 0, "magnetic_order": "none"}, "notes_on_the_results": {"notes": ["The free electrons' plasma energy is 2.66 eV (1.7 across c and 3.9 along c). The plasmon is given for light polarised along c, where the crystal conducts best. That polarisation's ε₁ first rises through zero at 2.13 eV, but with an ε₂ of 11 that is too damped to count as a plasmon. The lowest zero that is sharp, or has little loss, is the plasmon at 15.35 eV.", "Up to 8 eV, the mean ε₂ of the transitions between bands has a local peak of 15 at 4.3 eV. For light polarised along c, the ε₂ of the transitions between bands is already over 1 at 0.3 eV, the lowest energy that is looked at, so no onset is given. A clear window, in which it stays under 1 just above the plasmon, is looked for only where the plasmon lies under 5 eV.", "At 633 nm, by axis, ε is 6.8 + 21i across c and −2.6 + 14i along c.", "The absorption of a small sphere of it in water has no strong, clear peak between 0.5 and 5 eV, but rises to 43 μm² per μm³ by 5 eV. The sphere's plasmon needs ε₁ near −3.5 and a small ε₂.", "From 0.63 eV to 2.12 eV, ε₁ is negative for one polarisation and positive for another, and that is the widest of several such stretches. But to count as hyperbolic it has to be larger in size than ε₂ in both, and no such range is 0.05 eV wide. Within that stretch it comes nearest at 0.91 eV, where ε is 12 + 23i across c and −12 + 22i along c."]}, "run_times": {"this_property": ["r²SCAN single point with independent-particle optics (18 atoms, 200 k-points, 289 bands, k·p interpolation between the k-points): 3.3 min on 4 vCPUs (AMD EPYC)."]}}